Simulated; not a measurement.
{"formula": "BaGe2", "space_group": "I4_1/amd", "property": "relaxed structure and ground state", "method": {"name": "PBE", "program": "dft", "in_general": "The crystal is relaxed with density functional theory in a plane-wave PAW code, using PBE, a GGA functional, with spin. DFT starts from a learned potential's guess (PET-MAD or PET-OMat) where that lies near the starting structure, and from the starting structure too where the guess goes far. A few collinear magnetic orders are tried wherever a moment survives, and the relaxation keeps the starting symmetry unless such an order lowers it. All this is at 0 K, for perfectly ordered crystals, without zero-point energy, spin–orbit coupling, a Hubbard U or long-range dispersion forces."}, "values": {"volume_Å3_per_atom": 28.72, "density_g_per_cm3": 5.45, "formation_energy_eV_per_atom": -0.522, "band_gap_eV": 0.0, "magnetic_order": "none"}, "structure": {"origin_choice": 2, "cell": {"a": 4.815, "c": 14.865}, "sites": [["Ba", "4a", 0, 0.75, 0.125], ["Ge", "8e", 0, 0.25, 0.2915]], "relaxed_in": "PBE", "starting_structure": "a measured one from the Crystallography Open Database", "before_relaxation": {"space_group": "I4_1/amd", "origin_choice": 2, "cell": {"a": 4.769, "c": 14.737}, "sites": [["Ba", "4a", 0, 0.75, 0.125], ["Ge", "8e", 0, 0.25, 0.2918]]}}, "measured": ["Measured at an unlisted temperature: a = 4.769 Å and c = 14.737 Å (Zeitschrift für Naturforschung B 35, 397, 1980; COD 7221343). That crystal was made under high pressure. The relaxed volume is 2.8% larger. In the measured cell, the relaxed fractional coordinates put every atom within 0.01 Å of its measured place."], "notes_on_the_results": {"notes": ["Relaxed BaGe₂: space group I4_1/amd, 6 atoms in the primitive cell, 28.72 Å³ per atom, 5.45 g/cm³", "Neighbours: Ba has 12 Ge (4 at 3.45 and 8 at 3.62 Å). Ge has 3 Ge (1 at 2.48 and 2 at 2.70 Å) and 6 Ba (2 at 3.45 and 4 at 3.62 Å).", "Formation energy: −0.522 eV per atom, from bcc Ba (space group Im-3m) and Ge (space group Fd-3m).", "Magnetism: no moments survive from a start with parallel spins.", "Band gap (PBE): none, so it is a metal. The density of states at the Fermi level, averaged over about 0.1 eV, is 0.40 per eV per atom."]}, "run_times": {"this_calculation": ["PBE single point, 4 runs (6 atoms): from 5 s (200 k-points, light settings) to 8 s (512 k-points) on 4 vCPUs (AMD EPYC), summing to 25 s.", "PBE relaxation (6 atoms, 243 k-points, 5 steps): 10 s on 4 vCPUs (AMD EPYC).", "PBE single point with band energies (6 atoms, 256 k-points, bands at 128 k-points): 10 s on 4 vCPUs (AMD EPYC).", "Together these used 3.0 vCPU-minutes."]}}